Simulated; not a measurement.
{"formula": "CaAu4Al8Si", "space_group": "P4mm", "property": "surface energy and work function", "of": {"face": "(1 0 0)", "terminations": ["CaAu2Al4, with Au2Al4Si at 2.11 Å beneath it as cut", "Au2Al4Si, with CaAu2Al4 at 2.11 Å beneath it as cut"]}, "method": {"name": "r²SCAN on a slab", "program": "dft", "known_error": "In our r²SCAN tests, work functions were 0.2 eV too low on average and up to 0.7 (37 faces of 16 crystals), and five elements' mean surface energies within 21% of measurement; compounds' are untested."}, "notes": ["The surface stress is rough: in our test on one face of a metal, it went from 0.8 to 1.9 N/m with the mesh and the thickness.", "The cut breaks 11.4 Au–Al (2.57 to 2.61 Å), 3.3 Ca–Al (3.45 to 3.48 Å), 3.3 Ca–Au (3.25 Å), 3.3 Ca–Si (3.22 Å) and 1.6 Al–Si (2.61 Å) bonds per nm², besides 13.0 Al–Al (2.99 Å) contacts, for the two new faces together.", "The slab's two sides differ, so its energy and stress are their means, and any pair of numbers is in the order of the terminations.", "The slab is bare and stoichiometric. A learned potential (PET-OMat) chose its cut and starting positions, from which r²SCAN relaxed it, with its middle held. A reconstruction may have been missed, and no other thickness was tried.", "The values leave out spin–orbit coupling."], "values": {"mean_surface_energy_J_per_m2": 1.24, "work_function_eV": [4.22, 4.61], "mean_tensile_surface_stress_averaged_over_directions_N_per_m": 1.1, "outer_atoms_move_out_from_slab_middle_A": [{"Ca": -0.14, "Au": -0.04, "Al": {"least": -0.13, "greatest": 0.07}}, {"Au": -0.08, "Al": {"least": -0.08, "greatest": 0.06}, "Si": 0.03}]}, "structure": {"cell": {"a": 4.229, "c": 14.501}, "sites": [["Ca", "1a", 0, 0, 0], ["Au", "1a", 0, 0, 0.2881], ["Au", "1a", 0, 0, 0.7046], ["Au", "1b", 0.5, 0.5, 0.4966], ["Au", "1b", 0.5, 0.5, 0.9128], ["Al", "2c", 0.5, 0, 0.1878], ["Al", "2c", 0.5, 0, 0.3927], ["Al", "2c", 0.5, 0, 0.6021], ["Al", "2c", 0.5, 0, 0.809], ["Si", "1b", 0.5, 0.5, 0.0821]], "relaxed_in": "r²SCAN", "starting_structure": "a calculated one, made by putting other elements into a structure from the Materials Project or the Crystallography Open Database and relaxing it with the learned potential PET-OMat", "slab": {"atoms": 42, "thickness_A": 12.7, "surface_cell": {"a": 4.23, "b": 14.5, "gamma": 90.0}}}, "ground_state": {"method": "r²SCAN", "program": "dft", "energy_above_hull_meV_per_atom": 13, "magnetic_order": "none"}, "notes_on_the_results": {"notes": ["The remaining notes are on the crystal's structure and ground state.", "The crystal lies 13 meV per atom above another structure of this formula, one built by analogy with a form of SmAu₄Al₈Si, in space group I4/mmm."]}, "run_times": {"this_property": ["The learned potential PET-OMat, first guess at the structure, which DFT may not use (14 atoms): 9 s on 4 vCPUs (AMD EPYC).", "The learned potential PET-OMat, screening and relaxations of candidate slabs, 3 runs (at most 112 atoms): from 35 s (1 face) to 6.3 min (14 faces) on 16 vCPUs (AMD EPYC), summing to 7.5 min.", "r²SCAN relaxation in a fixed cell, 5 runs (cell with vacuum): from 14 s (14 atoms, 81 k-points, 4 steps) to 3.1 min (42 atoms, 27 k-points, 8 steps) on 16 vCPUs, summing to 9.0 min.", "r²SCAN single point, 9 runs: from 23 s (14 atoms, 845 k-points) to 4.8 min (112 atoms, 21 k-points, cell with vacuum) on 16 vCPUs, summing to 12 min.", "r²SCAN single point (14 atoms, 169 k-points, cell with vacuum): 51 s on 4 vCPUs (Intel Xeon).", "Together these used 7.6 vCPU-hours.", "These runs were for 5 cuts of its faces together."]}}